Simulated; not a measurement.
{"formula": "SrTe", "space_group": "Fm-3m", "property": "relaxed structure and ground state", "method": {"name": "r²SCAN", "program": "ABINIT 10.8.3", "in_general": "The crystal is relaxed with density functional theory in ABINIT, a plane-wave PAW code, using r²SCAN, a meta-GGA functional, with spin. DFT starts from a learned potential's guess (PET-MAD or PET-OMat) where that lies near the starting structure, and from the starting structure too where the guess goes far. A few collinear magnetic orders are tried wherever a moment survives, and the relaxation keeps the starting symmetry unless such an order lowers it. All this is at 0 K, for perfectly ordered crystals, without zero-point energy, spin–orbit coupling, a Hubbard U or long-range dispersion forces. ABINIT's PAW files are the JTH set, which was made with PBE.", "caveats": ["Spin–orbit coupling, which is left out, may narrow this gap. In our tests on 257 tellurides, pooled over methods from PBE and r²SCAN to hybrids and G₀W₀, it took 0.2 eV off the gap in the median, and up to 0.6."]}, "structure": {"cell": {"a": 6.705}, "sites": [["Sr", "4a", 0, 0, 0], ["Te", "4b", 0.5, 0.5, 0.5]], "relaxed_in": "r²SCAN", "starting_structure": "a calculated one from the Materials Project", "before_relaxation": {"space_group": "Fm-3m", "cell": {"a": 6.712}, "sites": [["Sr", "4a", 0, 0, 0], ["Te", "4b", 0.5, 0.5, 0.5]]}}, "values": {"volume_Å3_per_atom": 37.69, "density_g_per_cm3": 4.74, "formation_energy_eV_per_atom": -2.042, "band_gap_eV": 2.14, "least_direct_gap_eV": 2.88, "magnetic_order": "none"}, "notes_on_the_results": {"notes": ["Relaxed SrTe: space group Fm-3m, 2 atoms in the primitive cell, 37.69 Å³ per atom, 4.74 g/cm³", "Neighbours: Sr has 6 Te at 3.35 Å [SrTe₆ octahedron]. Te has 6 Sr at 3.35 Å.", "Formation energy: −2.042 eV per atom, from fcc Sr (space group Fm-3m, ferromagnetic in r²SCAN, unlike the real metal; the moments lower it by about 8 meV per atom) and trigonal Te (space group P3_121).", "Magnetism: no moments survive from a start with parallel spins.", "Band gap (r²SCAN): 2.14 eV, indirect, from Γ to X. The least direct gap is 2.88 eV, at X. Spin–orbit coupling, which is left out, may narrow this gap. In our tests on 257 tellurides, pooled over methods from PBE and r²SCAN to hybrids and G₀W₀, it took 0.2 eV off the gap in the median, and up to 0.6."]}, "run_times": {"this_calculation": ["ABINIT, r²SCAN single point (2 atoms, 4×4×4 k-mesh, spin-polarised, light settings): 38 s on 16 vCPUs (AMD EPYC).", "The learned potential PET-OMat, finite-difference Hessian to precondition DFT's relaxation, 2 runs (2 atoms): 9 to 10 s each on 4 vCPUs.", "ABINIT, r²SCAN relaxation, 2 runs (2 atoms, 3 steps): 86 s (4×4×4 k-mesh) and 96 s (7×7×7 k-mesh) on 16 vCPUs (AMD EPYC).", "ABINIT, r²SCAN single point with band energies (2 atoms, 5×5×5 k-mesh, bands at 66 k-points): 33 s on 16 vCPUs (Intel Xeon).", "Together these used 69 vCPU-minutes."]}}